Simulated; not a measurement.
{"formula": "Ti2FeRh5B2", "space_group": "P4/mbm", "property": "magnetic ground state among collinear orders", "method": {"name": "r²SCAN", "program": "dft", "known_error": "On metals of V to Ni other than oxides and halides in our tests, it told rightly whether a magnet has a net moment or is an antiferromagnet in 82 of 96, made strong magnets' net moments 14% too large on average, and gave moments to 13 of 22 that have no magnetic order. Its competing phases and elements may have used one too. Put on one zero, their energies agreed within 0.13 meV per atom in nine of ten, but about one magnetic run in fifty ended in another state."}, "notes": ["The moments are spins alone, and a site's is that within a sphere whose radius is about 0.4 of its atom's shortest bond.", "A label such as Rh1 counts that element's sites, in the structure's order.", "Moments that are too large can reverse the polarisation's sign, as they do in iron.", "r²SCAN puts the magnetic metals Cr, Fe and Co too low in energy beside many of their compounds, so one that has been made can seem unstable, most of all where that element is among its competing phases.", "In our tests r²SCAN made most magnetic metals' net moments too large, a few by over half. A weak moment can be several times too large, and even a large one may not be real."], "caution": "Some of these results are doubtful; see the notes after them.", "values": {"magnetic_order": "ferromagnetic", "kind_of_order_is_decided_in_this_method": true, "net_moment_μB_per_formula_unit": 3.74, "magnetisation_T": 0.35, "site_moments_μB": {"Ti": -0.29, "Fe": 3.35, "Rh1": 0.09, "Rh2": 0.25}, "spin_polarisation_at_fermi_level_percent": -50, "list_of_orders": [{"order": "parallel spins", "energy_meV_per_magnetic_atom": 0}, {"order": "spins opposed in none of the Fe–Fe pairs at 3.01 Å and half at 6.45 Å", "energy_meV_per_magnetic_atom": 7.8}, {"order": "spins opposed in all of the Fe–Fe pairs at 3.01 Å and half at 6.45 Å", "energy_meV_per_magnetic_atom": 39}, {"order": "spins opposed in half of the Fe–Fe pairs at 3.01 Å and none at 6.45 Å", "energy_meV_per_magnetic_atom": 42}]}, "measured": ["Measured: saturation moment per atom 0.23 μB (5 K, at 7 T)."], "structure": {"cell": {"a": 9.123, "c": 3.013}, "sites": [["Ti", "4g", 0.176, 0.676, 0], ["Fe", "2a", 0, 0, 0], ["Rh", "2c", 0, 0.5, 0.5], ["Rh", "8j", 0.0718, 0.2153, 0.5], ["B", "4g", 0.3747, 0.8747, 0]], "relaxed_in": "r²SCAN", "starting_structure": "a calculated one from the Materials Project"}, "ground_state": {"method": "r²SCAN", "program": "dft", "energy_above_hull_meV_per_atom": 63}, "notes_on_the_results": {"notes": ["By their coarse meshes of k-points, the list's energies can be several meV off.", "The polarisation is averaged over about 0.1 eV, and is negative since it favours the minority spin.", "The opposed moments on Ti are too small to count in the order's name, and over 0.5 μB they would make it ferrimagnetic.", "This is the lowest state found from eight collinear starts. The list's distances and energies, per Fe, are from rougher runs with fewer k-points, on the structure relaxed from parallel spins. With the two compared states relaxed and with the full k-points, the best other state lies 6.7 meV per Fe higher. The list leaves out further states, from +53 up."]}}